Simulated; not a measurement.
{"formula": "Ba2LaMoO6", "space_group": "C2/m", "property": "magnetic ordering temperature, exchange couplings and magnons", "method": {"name": "r²SCAN+U (U = 2.7 eV on Mo) fit to collinear orders' energies, with a classical Monte Carlo", "program": "The DFT code and UppASD 6.0.2", "known_error": "On oxides and fluorides with a U it was mostly too low, and came within a quarter of the measured ordering temperature for 7 of 9 in our first test but only 1 of 11 in a second, where it gave 0.1 to 2 times the measured one, and it was far too high for a ferromagnetic iodide."}, "notes": ["The couplings are from the energies of collinear orders, with the relaxed crystal held. 18 runs were made, in cells of up to 40 atoms. The k-meshes have 16 to 36 points.", "The magnons are from linear spin-wave theory without anisotropy.", "The Curie–Weiss temperature is much rougher than an ordering temperature, and can have the wrong sign where couplings compete.", "A coupling's neighbours are the number of such pairs that an atom of its first site has, on average.", "With the same couplings, quantum spins S would have mean-field and Curie–Weiss temperatures (S + 1)/S times as large as these classical ones.", "With a U the couplings and magnons may still be too strong. Classical spins order too low, which can hide that in the temperature.", "The remaining notes are on the crystal's structure and ground state.", "The gap in r²SCAN+U may be too narrow, but a U on Mo or W can also open a gap in a crystal that is really a metal.", "r²SCAN+U can choose the wrong magnetic order, or give one to a crystal that really has none.", "A U can give moments to a compound with one d electron that really has none, as it does the metal SrVO₃, and VO₂, whose ions really pair."], "caution": "Some of these results are doubtful; see the notes after them.", "structure": {"cell": {"a": 10.435, "b": 6.107, "c": 6.168, "beta": 125.54}, "sites": [["Ba", "4i", 0.2471, 0, 0.7376], ["La", "2a", 0, 0, 0], ["Mo", "2d", 0, 0.5, 0.5], ["O", "4i", 0.2807, 0, 0.2126], ["O", "8j", 0.0385, 0.2666, 0.3105]], "relaxed_in": "r²SCAN+U (U = 2.7 eV on Mo)", "starting_structure": "a calculated one, made by putting other elements into a structure from the Materials Project or the Crystallography Open Database and relaxing it with the learned potential PET-OMat"}, "values": {"neel_temperature_K": 19, "mean_field_temperature_K": 41, "curie_weiss_temperature_K": -42, "model_keeps_the_order": true, "magnon_bandwidth_meV": 22, "fastest_magnon_speed_km_per_s": 15, "slowest_magnon_speed_km_per_s": 1.4, "mean_spins_with_what_they_induce_μB": {"Mo": 1.0}, "chief_couplings": [{"pair": "Mo–Mo", "distance_Å": 6.05, "neighbours": 4, "spins": "half opposed", "J_meV": 0.03}, {"pair": "Mo–Mo", "distance_Å": 6.1, "neighbours": 2, "spins": "opposed", "J_meV": -3.32}, {"pair": "Mo–Mo", "distance_Å": 6.1, "neighbours": 4, "spins": "half opposed", "J_meV": 0.05}, {"pair": "Mo–Mo", "distance_Å": 6.17, "neighbours": 2, "spins": "opposed", "J_meV": -2.15}, {"pair": "Mo–Mo", "distance_Å": 8.49, "neighbours": 2, "spins": "parallel", "J_meV": 0.01}, {"pair": "Mo–Mo", "distance_Å": 8.68, "neighbours": 4, "spins": "parallel", "J_meV": -0.08}]}, "ground_state": {"method": "r²SCAN+U", "program": "dft", "energy_above_hull_meV_per_atom": 16, "magnetic_order": "antiferromagnetic"}, "notes_on_the_results": {"notes": ["They are fitted to E = −Σ J e·e over pairs of unit vectors, so a positive J favours parallel spins. There are 6 couplings, out to 8.7 Å, which take in those of longer bonds. The fit misses the energies by 0.01 meV per spin, where those energies span 11 meV per spin.", "All of one atom's couplings add up to: Mo +10.7 meV. In such a sum each counts as positive where it favours this order. In the model, parallel spins lie 11 meV per spin above this order, with the structure held.", "In the model this order is stable against every small turn, so no spiral, canting or other order lies lower.", "In one direction its order has next to no stiffness, since its layers or chains are hardly coupled or since couplings cancel, and a lone layer or chain of such spins never quite orders. So the Monte Carlo's figure is only an estimate: the temperature at which the order spreads across the finite sample that was simulated, or across one of its layers. Whether and where the real crystal orders would depend on its anisotropy and on quantum fluctuations, which are left out."]}, "run_times": {"this_property": ["r²SCAN+U single point, 12 runs (spin-polarised): from 7 s (20 atoms, 36 k-points) to 24 s (40 atoms, 18 k-points) on 16 vCPUs, summing to 3.3 min.", "r²SCAN+U single point, 6 runs (20 atoms, 36 k-points, spin-polarised): 18 to 32 s each on 4 vCPUs (AMD EPYC), summing to 2.4 min.", "UppASD, classical Heisenberg Monte Carlo temperature scan with the model's ground state and spin waves (2 spins and 18 couplings per cell, supercells of some thousands of spins): 35 s on 16 vCPUs (AMD EPYC).", "Together these used 72 vCPU-minutes."]}}